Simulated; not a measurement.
{"formula": "Fe2PtAl", "space_group": "F-43m", "property": "relaxed structure and formation energy", "method": {"name": "r²SCAN", "program": "dft", "known_error": "On magnetic metals in our tests, it missed measured formation enthalpies by 0.08 eV per atom and volumes by 2% on average. Its competing phases and elements may have used any of our builds. Put on one zero, their energies agreed within 0.13 meV per atom in nine of ten, but about one magnetic run in fifty ended in another state."}, "notes": ["A learned potential took the relaxation's first steps, and DFT finished it. No distortion of lower symmetry was looked for, except any that an order of spins or orbitals brings, so the crystal may be unstable against one.", "The values with spin–orbit coupling rest on a further run, with no atom moved and the spins started along c. All the others leave it out.", "The hull is built from a list of measured and predicted phases of these elements, in the same method. Most of those were relaxed by a learned potential and then loosely by DFT, which in a few left the potential's cell as it was.", "In our tests the cohesive energies of 22 transition metals missed by 0.4 eV per atom on average, and a compound carries its elements' errors in proportion.", "The states at the Fermi level are averaged over about 0.1 eV.", "A label such as Fe1 counts that element's sites, in the structure's order.", "The formation energy is relative to ferromagnetic bcc Fe, fcc Pt and fcc Al.", "Our list of phases has no other structure of this formula, so none was compared.", "r²SCAN puts the magnetic metals Cr, Fe and Co too low in energy beside many of their compounds, so one that has been made can seem unstable, most of all where that element is among its competing phases. In our tests, the formation energies of CoSb, Co₂P, Zr₂Co, HfCo₂, FeGe, FeSi and Cr₃Si lay about 0.1 to 0.2 eV per atom above measured ones, but those of Pt's alloys with Cr or Fe (CrPt₃, FePt, FePt₃ and Fe₃Pt) lay about as far below.", "r²SCAN can give a metal moments that are too large, or that the real one lacks, and can choose the wrong order."], "values": {"formation_energy_eV_per_atom": -0.48, "energy_above_hull_meV_per_atom": 75, "cohesive_energy_eV_per_atom": 5.13, "band_gap_eV": 0.0, "states_at_fermi_level_per_eV_per_atom": 0.47, "unenhanced_sommerfeld_coefficient_mJ_per_K2_per_mol_of_atoms": 1.1, "density_g_per_cm3": 10.59, "volume_Å3_per_atom": 13.08, "magnetic_order": "ferromagnetic", "kind_of_order_is_decided_in_this_method": true, "net_moment_μB_per_formula_unit": 5.33, "formation_energy_with_spin_orbit_eV_per_atom": -0.474, "band_gap_with_spin_orbit_eV": 0.0, "states_at_fermi_level_with_spin_orbit_per_eV_per_atom": 0.48, "dimensions_of_bonding": 3, "is_polar": false, "nearest_neighbours_Å": {"Fe–Al": 2.57, "Fe–Pt": 2.57}, "neighbours": {"Fe1": "4 Al at 2.57 Å, 4 Fe at 2.57 Å and 6 Pt at 2.97 Å", "Fe2": "4 Pt at 2.57 Å, 4 Fe at 2.57 Å and 6 Al at 2.97 Å", "Pt": "10 Fe (4 at 2.57 and 6 at 2.97 Å) and 4 Al at 2.57 Å", "Al": "10 Fe (4 at 2.57 and 6 at 2.97 Å) and 4 Pt at 2.57 Å"}, "lowest_mixture_of_other_formulas": [{"formula": "PtAl", "space_group": "P2_13", "share_of_atoms": 0.5, "formation_energy_eV_per_atom": -1.11, "structure_is_from": "the Materials Project"}, {"formula": "Fe", "share_of_atoms": 0.5}], "energy_above_that_mixture_meV_per_atom": 75}, "structure": {"cell": {"a": 5.937}, "sites": [["Fe", "4a", 0, 0, 0], ["Fe", "4c", 0.25, 0.25, 0.25], ["Pt", "4b", 0.5, 0.5, 0.5], ["Al", "4d", 0.75, 0.75, 0.75]], "relaxed_in": "r²SCAN", "before_relaxation": {"source": "a calculated one from the Open Quantum Materials Database", "space_group": "F-43m", "cell": {"a": 5.966}, "sites": [["Fe", "4a", 0, 0, 0], ["Fe", "4c", 0.25, 0.25, 0.25], ["Pt", "4b", 0.5, 0.5, 0.5], ["Al", "4d", 0.75, 0.75, 0.75]]}}, "run_times": {"relaxation_and_ground_state": ["The learned potential PET-OMat, first guess at the structure, which DFT may not use (4 atoms): 8 s on 4 vCPUs (AMD EPYC).", "r²SCAN single point, 11 runs: from 4 s (4 atoms, 9×9×9 k-mesh, light settings) to 56 s (16 atoms, 216 k-points, spin-polarised, light settings) on 4 vCPUs, summing to 3.2 min.", "r²SCAN single point, 3 runs (spin-polarised): from 11 s (8 atoms, 768 k-points) to 43 s (16 atoms, 400 k-points) on 16 vCPUs (AMD EPYC), summing to 66 s.", "r²SCAN relaxation (4 atoms, 9×9×9 k-mesh, spin-polarised, 4 steps): 10 s on 4 vCPUs (AMD EPYC).", "r²SCAN relaxation, 4 runs (spin-polarised): from 11 s (4 atoms, 16×16×16 k-mesh, 5 steps) to 20 s (16 atoms, 200 k-points, 5 steps) on 16 vCPUs (AMD EPYC), summing to 56 s.", "r²SCAN single point (4 atoms, 9×9×9 k-mesh, spin-polarised, light settings): 4 s on 4 vCPUs (AMD EPYC).", "r²SCAN single point with band energies (4 atoms, 16×16×16 k-mesh, bands at 145 k-points, spin-polarised): 19 s on 4 vCPUs (AMD EPYC).", "r²SCAN single point with density of states (4 atoms, 14×14×14 k-mesh, spin-polarised): 14 s on 4 vCPUs (AMD EPYC).", "r²SCAN+SOC single point with density of states (4 atoms, 14×14×14 k-mesh): 24 s on 16 vCPUs (AMD EPYC).", "Together these used 55 vCPU-minutes."]}}